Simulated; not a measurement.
{"formula": "Ag7AlF12", "space_group": "P-1", "property": "relaxed structure and formation energy", "method": {"name": "r²SCAN", "program": "dft", "known_error": "On oxides and halides in our tests, it missed measured formation enthalpies by 0.07 eV per atom and volumes by 1% on average. Its competing phases and elements may have used any of our builds. Put on one zero, their energies agreed within 0.13 meV per atom in nine of ten, but about one magnetic run in fifty ended in another state."}, "notes": ["The hull is built from a list of measured and predicted phases of these elements, in the same method. Most of those were relaxed by a learned potential and then loosely by DFT, which in a few left the potential's cell as it was.", "In our tests the cohesive energies of 22 transition metals missed by 0.4 eV per atom on average, and a compound carries its elements' errors in proportion.", "A label such as Ag1 counts that element's sites, in the structure's order.", "The formation energy is relative to fcc Ag, fcc Al and F₂ molecules.", "Our list of phases has no other structure of this formula, so none was compared.", "Its gap is called direct or indirect in the zone of the magnetic cell, which is twice as large as the crystal's primitive cell and folds its bands.", "r²SCAN can choose the wrong magnetic order, or give one to a crystal that really has none."], "caution": "Some of these results are doubtful; see the notes after them.", "values": {"formation_energy_eV_per_atom": -1.751, "energy_above_hull_meV_per_atom": 18, "cohesive_energy_eV_per_atom": 3.46, "band_gap_eV": 0.35, "gap_is_direct": false, "least_direct_gap_eV": 0.38, "density_g_per_cm3": 6.17, "volume_Å3_per_atom": 13.59, "magnetic_order": "antiferromagnetic", "kind_of_order_is_decided_in_this_method": true, "net_moment_μB_per_formula_unit": 0.0, "dimensions_of_bonding": 3, "is_polar": false, "nearest_neighbours_Å": {"Al–F": 1.81, "Ag–F": 2.12}, "neighbours": {"Ag1": "6 F (2 at 2.22, 2 at 2.28 and 2 at 2.66 Å)", "Ag2": "6 F (4 at 2.12 to 2.22 and 2 at 2.54 to 2.69 Å) [1 more F at 3.07 Å]", "Ag3": "7 F (4 at 2.34 to 2.44 and 3 at 2.76 to 2.87 Å) and 1 Ag at 2.89 Å", "Ag4": "7 F at 2.27 to 2.72 Å [1 more F at 2.96 Å]", "Al": "6 F (2 at 1.81, 2 at 1.82 and 2 at 1.83 Å) [AlF₆ octahedron]", "F1": "1 Al at 1.83 Å and 4 Ag at 2.34 to 2.76 Å", "F2": "1 Al at 1.82 Å and 3 Ag (1 at 2.22, 1 at 2.65 and 1 at 2.66 Å)", "F3": "4 Ag at 2.12 to 2.54 Å", "F4": "5 Ag (3 at 2.17 to 2.32 and 2 at 2.71 to 2.77 Å)", "F5": "1 Al at 1.81 Å and 3 Ag (1 at 2.40, 1 at 2.44 and 1 at 2.87 Å)", "F6": "4 Ag at 2.12 to 2.72 Å"}, "shortest_distances_of_other_pairs_Å": {"Ag–Al": 3.34}, "lowest_mixture_of_other_formulas": [{"formula": "Ag3F4", "space_group": "I-42d", "share_of_atoms": 0.525, "formation_energy_eV_per_atom": -1.241, "structure_is_by_analogy": true}, {"formula": "Ag2AlF5", "space_group": "Immm", "share_of_atoms": 0.4, "formation_energy_eV_per_atom": -2.545, "structure_is_from": "Alexandria"}, {"formula": "AgF2", "space_group": "Pbca", "share_of_atoms": 0.075, "formation_energy_eV_per_atom": -1.328, "structure_is_from": "the Materials Project"}], "energy_above_that_mixture_meV_per_atom": 18}, "structure": {"cell": {"a": 5.931, "b": 6.914, "c": 8.075, "alpha": 105.81, "beta": 100.43, "gamma": 114.91}, "sites": [["Ag", "1a", 0, 0, 0], ["Ag", "2i", 0.2128, 0.4939, 0.8612], ["Ag", "2i", 0.2727, 0.4972, 0.3953], ["Ag", "2i", 0.4909, 0.9732, 0.7507], ["Al", "1b", 0, 0, 0.5], ["F", "2i", 0.028, 0.7476, 0.5017], ["F", "2i", 0.1639, 0.1422, 0.7472], ["F", "2i", 0.196, 0.6566, 0.1779], ["F", "2i", 0.1985, 0.8097, 0.8923], ["F", "2i", 0.3179, 0.1313, 0.4716], ["F", "2i", 0.4012, 0.3308, 0.1473]], "relaxed_in": "r²SCAN", "before_relaxation": {"source": "a calculated one from the Alexandria database", "space_group": "R-3", "cell": {"a": 12.848, "c": 6.425}, "sites": [["Ag", "3a", 0, 0, 0], ["Ag", "18f", 0.0253, 0.4425, 0.1829], ["Al", "3b", 0, 0, 0.5], ["F", "18f", 0.0183, 0.4258, 0.6991], ["F", "18f", 0.0409, 0.9098, 0.3322]]}}, "notes_on_the_results": {"notes": ["DFT reaches this structure both by itself and after a learned potential has taken the relaxation's first steps. No distortion of lower symmetry was looked for, except any that an order of spins or orbitals brings, so the crystal may be unstable against one.", "The crystal's relaxation began in space group R-3 with 20 atoms in the primitive cell, and didn't keep that symmetry.", "Through its 6 to 7 F, each Ag shares a face with 0 to 1 Ag, edges with 3 to 8 Ag and 0 to 1 Al, and corners with 5 to 9 Ag and 0 to 2 Al. Through its 6 F, Al shares edges with 6 Ag, and corners with 8 Ag.", "Without a U, the gap in r²SCAN of a compound with moments on an open d shell can be several times too narrow."]}, "run_times": {"relaxation_and_ground_state": ["The learned potential PET-MAD, first guess at the structure, which DFT may not use (20 atoms): 20 s on 4 vCPUs (AMD EPYC).", "r²SCAN single point, 3 runs (20 atoms): from 12 s (112 k-points, light settings) to 17 s (32 k-points, spin-polarised) on 4 vCPUs (AMD EPYC), summing to 46 s.", "r²SCAN single point, 29 runs (spin-polarised): from 8 s (20 atoms, 112 k-points, light settings) to 1.9 min (40 atoms, 168 k-points) on 16 vCPUs (AMD EPYC), summing to 13 min.", "r²SCAN relaxation, 9 runs (spin-polarised): from 15 s (20 atoms, 80 k-points, 6 steps) to 5.7 min (40 atoms, 160 k-points, 32 steps) on 16 vCPUs (AMD EPYC), summing to 12 min.", "r²SCAN single point with band energies, 3 runs (40 atoms, 160 k-points, spin-polarised): from 94 s (bands at 45 k-points) to 3.5 min (bands at 144 k-points) on 16 vCPUs (AMD EPYC), summing to 7.0 min.", "Together these used 8.6 vCPU-hours."]}}